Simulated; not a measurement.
{"formula": "SrEu(CN2)Br2", "space_group": "Cm", "property": "electric field gradients and quadrupole couplings", "method": {"name": "r²SCAN", "program": "dft", "known_error": "In our tests on 74 crystals, none a known magnet or with a U, 83 quadrupole couplings lay typically 10% from the measured ones, but small ones can be far off, and in four salts with nearly degenerate d orbitals Fe's Mössbauer splittings were mostly 1.6 to 3 times too large."}, "notes": ["The gradients are for atoms at rest. Vzz is the tensor's principal value of largest size. A coupling is the size of eQVzz/h, for the isotope's tabulated quadrupole moment Q (Stone, IAEA, INDC(NDS)-0833, 2021). A site's number counts its element's sites in the structure's order.", "Spin–orbit coupling is left out, which can move the gradients at and beside Eu. In our tests it moved some heavy elements' by next to nothing, and Bi's in Bi₂Se₃ by over half.", "We haven't compared a gradient at Eu with measurement, so the known error doesn't cover it.", "The gradients are those of the magnetic state, whose order, uneven filling of the orbitals or slight distortion can give a site a gradient or an asymmetry that the structure's symmetry forbids. Where it makes a site's atoms differ, the largest is given. An NQR line leaves out the hyperfine field of that order, which would split it.", "The remaining notes are on the crystal's structure and ground state.", "r²SCAN can make the volume of a compound of divalent Eu 5% too small.", "r²SCAN puts europium's filled 4f states too high, so the real gap may be much wider than r²SCAN's.", "r²SCAN can choose the wrong magnetic order, or give one to a crystal that really has none."], "caution": "Some of these results are doubtful; see the notes after them.", "values": {"sites": {"Sr": {"Vzz_1e21_V_per_m2": 2.29, "asymmetry": 0.89, "isotope": "87Sr", "quadrupole_coupling_size_MHz": 16.9, "highest_NQR_line_MHz": 2.62}, "Eu": {"Vzz_1e21_V_per_m2": 5.94, "asymmetry": 0.62, "isotope": "151Eu", "quadrupole_coupling_size_MHz": 130, "highest_NQR_line_MHz": 36.6}, "C": {"Vzz_1e21_V_per_m2": -4.17, "asymmetry": 0.05}, "N1": {"Vzz_1e21_V_per_m2": 1.39, "asymmetry": 0.17, "isotope": "14N", "quadrupole_coupling_size_MHz": 0.687, "highest_NQR_line_MHz": 0.544}, "N2": {"Vzz_1e21_V_per_m2": 1.39, "asymmetry": 0.22, "isotope": "14N", "quadrupole_coupling_size_MHz": 0.688, "highest_NQR_line_MHz": 0.554}, "Br1": {"Vzz_1e21_V_per_m2": 2.18, "asymmetry": 0.29, "Vzz_axis": "along a", "isotope": "79Br", "quadrupole_coupling_size_MHz": 16.3, "highest_NQR_line_MHz": 8.26}, "Br2": {"Vzz_1e21_V_per_m2": -1.85, "asymmetry": 0.84, "Vzz_axis": "along b", "isotope": "79Br", "quadrupole_coupling_size_MHz": 13.8, "highest_NQR_line_MHz": 7.66}}}, "structure": {"cell": {"a": 9.924, "b": 4.312, "c": 7.496, "beta": 97.33}, "sites": [["Sr", "2a", 0, 0, 0], ["Eu", "2a", 0.3622, 0, 0.5709], ["C", "2a", 0.6807, 0, 0.7833], ["N", "2a", 0.5664, 0, 0.8305], ["N", "2a", 0.7951, 0, 0.7359], ["Br", "2a", 0.0528, 0, 0.4387], ["Br", "2a", 0.3104, 0, 0.1374]], "relaxed_in": "r²SCAN", "starting_structure": "a calculated one from the Open Quantum Materials Database"}, "ground_state": {"method": "r²SCAN", "program": "dft", "energy_above_hull_meV_per_atom": 1, "magnetic_order": "ferromagnetic", "kind_of_order_is_decided_in_this_method": false}, "notes_on_the_results": {"notes": ["By Löwdin's projections, Br1's p orbital along the axis of Vzz holds 1.78 electrons, and the two across it 1.81 each on average; Br2's p orbital along the axis of Vzz holds 1.83 electrons, and the two across it 1.80 each on average. These counts move charge from anions to cations, so they compare only between sites with like neighbours, and to about 0.03 electron. In our tests an imbalance of under 0.2 electron followed the gradient poorly.", "Where the asymmetry is near 1, Vzz's sign and axis say little.", "The remaining notes are on the crystal's structure and ground state.", "The magnetic order is undecided, since the lowest states are too close to rank with confidence.", "The gap depends on the order: in r²SCAN and on the same k-points, another state, with opposed spins and no net moment, has a gap that is 0.09 eV wider."]}, "run_times": {"this_property": ["r²SCAN single point with electric field gradients (7 atoms, 288 k-points, spin-polarised): 19 s on 16 vCPUs (AMD EPYC).", "r²SCAN single point (7 atoms, 288 k-points, spin-polarised): 49 s on 16 vCPUs (Intel Xeon).", "Together these used 18 vCPU-minutes."]}}